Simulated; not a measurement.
{"material": "amorphous Al₀.₉Sc₀.₁O₁.₅ on 4H-SiC", "family": "amorphous insulators on GaN and silicon carbide", "design": {"channel": "4H-SiC", "host": "Al", "guest": "Sc", "share": 0.1, "nitrogen": 0}, "what": "one periodic stack of amorphous Al₀.₉Sc₀.₁O₁.₅ and 4H-SiC(0001), with two interfaces", "formula": "Al41Sc5C120H24O81Si120", "method": "Quenched from the melt with the learned potential PET-MAD, and partly relaxed in r²SCAN with the channel's inner planes held. The barriers use this stack's line-up, HSE06 edges for the channel, and dielectric-dependent PBE0 edges for the vibrating glass. The channel is two mirrored halves, whose backs are capped with hydrogen and face each other across a gap.", "check_against_measurements": {"summary": "Barriers for holes were compared with 18 photoemission values from three groups, mostly of simple oxides on GaN. A change of insulator within one group's values was 0.63 eV off, against 1.03 eV for predicting no change, but among the metal oxides alone it was hardly better than predicting no change. Barriers for electrons failed the same check (1.6 eV off, no better than no change), and oxynitrides, the interface's own dipole and the other properties are unchecked.", "properties": {"barrier for holes": {"bar": "missed, with an error in a change of 0.63 eV, where 0.5 was allowed and predicting no change gives 1.03", "least_change_taken_as_resolved": "0.65 eV"}}, "failed": {"barrier for electrons": "an error in a change of 1.63 eV, against a bar of 0.50 and 1.60 for predicting no change"}}, "known_limit": "Against 12 measured cases on GaN and SiC, ten of this method's conduction edges were within about 0.8 eV, as often high as low. MgO's was about 3 eV too low, and that of an oxide of Al and Ti 1.5 eV too high. So a change in the barrier for electrons between insulators was no better than predicting none.", "caveats": ["By our own rule, a cell is partly crystallised if its cations' strongest Bragg peak is over half a perfect crystal's. Glassy ones have 0.15 to 0.4 of it, and some lie between.", "The hybrid's gaps of these glasses can miss those of real films by about 2 eV either way. Silica's is 9.9 eV against a measured 8.9 (Afanas'ev and Stesmans, 2000), and MgO's barriers on GaN are 2.3 eV for holes and 0.1 for electrons, against a measured 1.2 and 2.8 (Supardan and colleagues, 2019)."], "against_photoemission": "This very pair wasn't compared. In the check's Al₂O₃ on 4H-SiC, the insulator's conduction edge over the channel's valence edge is 0.82 eV below one group's measured value, and the barrier for holes is 0.71 eV above one group's measured value. This design may miss by another amount.", "quench_ps": 13.8, "partly_crystallised": false, "strongest_bragg_peak_of_the_cations": 0.343, "barriers_ev": {"electrons": 0.983, "holes": 2.879}, "r2scan_gap_at_one_k_point_ev": 2.901, "largest_force_left_ev_angstrom": 0.082, "structure_from_learned_potential": {"lattice_angstrom": [[9.228, 5.328, 0.0], [-9.228, 5.328, 0.0], [0.0, 0.0, 44.856]], "sites_fractional": [["Si", 0.0025, 0.5092, 0.6108], ["Si", 0.1693, 0.8402, 0.611], ["Si", 0.0019, 0.0034, 0.611], ["Si", 0.1696, 0.3437, 0.6132], ["Si", 0.3374, 0.6682, 0.6103], ["Si", 0.3381, 0.1723, 0.6098], ["Si", 0.5, 0.5004, 0.6112], ["Si", 0.6675, 0.8415, 0.6126], ["Si", 0.5013, 0.004, 0.6104], ["Si", 0.6698, 0.337, 0.6095], ["Si", 0.8336, 0.6702, 0.6114], ["Si", 0.8345, 0.1696, 0.6115], ["C", 0.1708, 0.6729, 0.5976], ["C", 0.3357, 0.0049, 0.5963], ["C", 0.1698, 0.174, 0.5985], ["C", 0.3342, 0.5016, 0.5964], ["C", 0.5011, 0.8376, 0.5971], ["C", 0.5024, 0.3365, 0.5962], ["C", 0.6665, 0.6717, 0.5985], ["C", 0.8357, 0.0038, 0.5975], ["C", 0.6688, 0.1683, 0.5966], ["C", 0.8351, 0.5045, 0.5965], ["C", 0.0012, 0.8366, 0.5968], ["C", 0.0014, 0.3388, 0.5983], ["Si", 0.1673, 0.6678, 0.555], ["Si", 0.3336, 0.0007, 0.5545], ["Si", 0.1673, 0.1684, 0.5553], ["Si", 0.3331, 0.4998, 0.5548], ["Si", 0.5003, 0.834, 0.5549], ["Si", 0.5001, 0.3337, 0.5545], ["Si", 0.6665, 0.6679, 0.5556], ["Si", 0.8335, 0.0002, 0.5552], ["Si", 0.6671, 0.1666, 0.5547], ["Si", 0.8337, 0.5008, 0.5547], ["Si", 1.0, 0.8337, 0.5549], ["Si", 0.0004, 0.3342, 0.5554], ["C", 0.1667, 0.5, 0.5409], ["C", 0.3333, 0.8333, 0.5409], ["C", 0.1667, 1.0, 0.5409], ["C", 0.3333, 0.3333, 0.5409], ["C", 0.5, 0.6667, 0.5409], ["C", 0.5, 0.1667, 0.5409], ["C", 0.6667, 0.5, 0.5409], ["C", 0.8333, 0.8333, 0.5409], ["C", 0.6667, 1.0, 0.5409], ["C", 0.8333, 0.3333, 0.5409], ["C", 0.0, 0.6667, 0.5409], ["C", 0.0, 0.1667, 0.5409], ["Si", 0.1667, 0.5, 0.4987], ["Si", 0.3333, 0.8333, 0.4987], ["Si", 0.1667, 1.0, 0.4987], ["Si", 0.3333, 0.3333, 0.4987], ["Si", 0.5, 0.6667, 0.4987], ["Si", 0.5, 0.1667, 0.4987], ["Si", 0.6667, 0.5, 0.4987], ["Si", 0.8333, 0.8333, 0.4987], ["Si", 0.6667, 1.0, 0.4987], ["Si", 0.8333, 0.3333, 0.4987], ["Si", 0.0, 0.6667, 0.4987], ["Si", 0.0, 0.1667, 0.4987], ["C", 0.1667, 0.6667, 0.4846], ["C", 0.3333, 0.0, 0.4846], ["C", 0.1667, 0.1667, 0.4846], ["C", 0.3333, 0.5, 0.4846], ["C", 0.5, 0.8333, 0.4846], ["C", 0.5, 0.3333, 0.4846], ["C", 0.6667, 0.6667, 0.4846], ["C", 0.8333, 0.0, 0.4846], ["C", 0.6667, 0.1667, 0.4846], ["C", 0.8333, 0.5, 0.4846], ["C", 0.0, 0.8333, 0.4846], ["C", 0.0, 0.3333, 0.4846], ["Si", 0.1667, 0.6667, 0.4425], ["Si", 0.3333, 0.0, 0.4425], ["Si", 0.1667, 0.1667, 0.4425], ["Si", 0.3333, 0.5, 0.4425], ["Si", 0.5, 0.8333, 0.4425], ["Si", 0.5, 0.3333, 0.4425], ["Si", 0.6667, 0.6667, 0.4425], ["Si", 0.8333, 0.0, 0.4425], ["Si", 0.6667, 0.1667, 0.4425], ["Si", 0.8333, 0.5, 0.4425], ["Si", 0.0, 0.8333, 0.4425], ["Si", 0.0, 0.3333, 0.4425], ["C", 1.0, 0.5, 0.4286], ["C", 0.1667, 0.8333, 0.4286], ["C", 0.0, 0.0, 0.4286], ["C", 0.1667, 0.3333, 0.4286], ["C", 0.3333, 0.6667, 0.4286], ["C", 0.3333, 0.1667, 0.4286], ["C", 0.5, 0.5, 0.4286], ["C", 0.6667, 0.8333, 0.4286], ["C", 0.5, 1.0, 0.4286], ["C", 0.6667, 0.3333, 0.4286], ["C", 0.8333, 0.6667, 0.4286], ["C", 0.8333, 0.1667, 0.4286], ["Si", 1.0, 0.5, 0.3864], ["Si", 0.1667, 0.8333, 0.3864], ["Si", 0.0, 0.0, 0.3864], ["Si", 0.1667, 0.3333, 0.3864], ["Si", 0.3333, 0.6667, 0.3864], ["Si", 0.3333, 0.1667, 0.3864], ["Si", 0.5, 0.5, 0.3864], ["Si", 0.6667, 0.8333, 0.3864], ["Si", 0.5, 1.0, 0.3864], ["Si", 0.6667, 0.3333, 0.3864], ["Si", 0.8333, 0.6667, 0.3864], ["Si", 0.8333, 0.1667, 0.3864], ["C", 0.1667, 0.6667, 0.3723], ["C", 0.3333, 0.0, 0.3723], ["C", 0.1667, 0.1667, 0.3723], ["C", 0.3333, 0.5, 0.3723], ["C", 0.5, 0.8333, 0.3723], ["C", 0.5, 0.3333, 0.3723], ["C", 0.6667, 0.6667, 0.3723], ["C", 0.8333, 0.0, 0.3723], ["C", 0.6667, 0.1667, 0.3723], ["C", 0.8333, 0.5, 0.3723], ["C", 0.0, 0.8333, 0.3723], ["C", 0.0, 0.3333, 0.3723], ["H", 0.1667, 0.6667, 0.3485], ["H", 0.3333, 0.0, 0.3485], ["H", 0.1667, 0.1667, 0.3485], ["H", 0.3333, 0.5, 0.3485], ["H", 0.5, 0.8333, 0.3485], ["H", 0.5, 0.3333, 0.3485], ["H", 0.6667, 0.6667, 0.3485], ["H", 0.8333, 0.0, 0.3485], ["H", 0.6667, 0.1667, 0.3485], ["H", 0.8333, 0.5, 0.3485], ["H", 0.0, 0.8333, 0.3485], ["H", 0.0, 0.3333, 0.3485], ["Si", 0.0014, 0.5037, 0.0006], ["Si", 0.1674, 0.8369, 0.0009], ["Si", 0.0031, 0.0003, 0.9981], ["Si", 0.1673, 0.3426, 0.999], ["Si", 0.3313, 0.6733, 0.9991], ["Si", 0.3326, 0.171, 0.0009], ["Si", 0.5014, 0.505, 0.0001], ["Si", 0.6619, 0.8334, 0.9985], ["Si", 0.5003, 0.0065, 0.0024], ["Si", 0.666, 0.3361, 0.0014], ["Si", 0.8298, 0.6653, 0.0014], ["Si", 0.8344, 0.1707, 0.9989], ["C", 0.1671, 0.6707, 0.0145], ["C", 0.3313, 0.0039, 0.015], ["C", 0.1661, 0.1729, 0.0129], ["C", 0.3349, 0.5072, 0.0129], ["C", 0.4977, 0.8365, 0.0138], ["C", 0.4991, 0.3369, 0.0146], ["C", 0.6657, 0.6698, 0.0143], ["C", 0.8335, 0.0008, 0.0118], ["C", 0.6684, 0.1706, 0.0144], ["C", 0.8337, 0.5006, 0.0147], ["C", 0.9991, 0.833, 0.0139], ["C", 0.0006, 0.3366, 0.0138], ["Si", 0.167, 0.6674, 0.0564], ["Si", 0.3326, 0.0005, 0.0567], ["Si", 0.1662, 0.168, 0.0556], ["Si", 0.3336, 0.5015, 0.0558], ["Si", 0.4994, 0.8333, 0.0561], ["Si", 0.4997, 0.334, 0.0565], ["Si", 0.6664, 0.6674, 0.0562], ["Si", 0.8335, 1.0, 0.055], ["Si", 0.6674, 0.1675, 0.0564], ["Si", 0.8335, 0.4998, 0.0565], ["Si", 0.9998, 0.8333, 0.0561], ["Si", 0.0001, 0.3335, 0.0559], ["C", 0.1667, 0.5, 0.07], ["C", 0.3333, 0.8333, 0.07], ["C", 0.1667, 1.0, 0.07], ["C", 0.3333, 0.3333, 0.07], ["C", 0.5, 0.6667, 0.07], ["C", 0.5, 0.1667, 0.07], ["C", 0.6667, 0.5, 0.07], ["C", 0.8333, 0.8333, 0.07], ["C", 0.6667, 1.0, 0.07], ["C", 0.8333, 0.3333, 0.07], ["C", 0.0, 0.6667, 0.07], ["C", 0.0, 0.1667, 0.07], ["Si", 0.1667, 0.5, 0.1123], ["Si", 0.3333, 0.8333, 0.1123], ["Si", 0.1667, 1.0, 0.1123], ["Si", 0.3333, 0.3333, 0.1123], ["Si", 0.5, 0.6667, 0.1123], ["Si", 0.5, 0.1667, 0.1123], ["Si", 0.6667, 0.5, 0.1123], ["Si", 0.8333, 0.8333, 0.1123], ["Si", 0.6667, 1.0, 0.1123], ["Si", 0.8333, 0.3333, 0.1123], ["Si", 0.0, 0.6667, 0.1123], ["Si", 0.0, 0.1667, 0.1123], ["C", 0.1667, 0.6667, 0.1263], ["C", 0.3333, 0.0, 0.1263], ["C", 0.1667, 0.1667, 0.1263], ["C", 0.3333, 0.5, 0.1263], ["C", 0.5, 0.8333, 0.1263], ["C", 0.5, 0.3333, 0.1263], ["C", 0.6667, 0.6667, 0.1263], ["C", 0.8333, 0.0, 0.1263], ["C", 0.6667, 0.1667, 0.1263], ["C", 0.8333, 0.5, 0.1263], ["C", 0.0, 0.8333, 0.1263], ["C", 0.0, 0.3333, 0.1263], ["Si", 0.1667, 0.6667, 0.1684], ["Si", 0.3333, 0.0, 0.1684], ["Si", 0.1667, 0.1667, 0.1684], ["Si", 0.3333, 0.5, 0.1684], ["Si", 0.5, 0.8333, 0.1684], ["Si", 0.5, 0.3333, 0.1684], ["Si", 0.6667, 0.6667, 0.1684], ["Si", 0.8333, 0.0, 0.1684], ["Si", 0.6667, 0.1667, 0.1684], ["Si", 0.8333, 0.5, 0.1684], ["Si", 0.0, 0.8333, 0.1684], ["Si", 0.0, 0.3333, 0.1684], ["C", 1.0, 0.5, 0.1823], ["C", 0.1667, 0.8333, 0.1823], ["C", 0.0, 0.0, 0.1823], ["C", 0.1667, 0.3333, 0.1823], ["C", 0.3333, 0.6667, 0.1823], ["C", 0.3333, 0.1667, 0.1823], ["C", 0.5, 0.5, 0.1823], ["C", 0.6667, 0.8333, 0.1823], ["C", 0.5, 1.0, 0.1823], ["C", 0.6667, 0.3333, 0.1823], ["C", 0.8333, 0.6667, 0.1823], ["C", 0.8333, 0.1667, 0.1823], ["Si", 1.0, 0.5, 0.2245], ["Si", 0.1667, 0.8333, 0.2245], ["Si", 0.0, 0.0, 0.2245], ["Si", 0.1667, 0.3333, 0.2245], ["Si", 0.3333, 0.6667, 0.2245], ["Si", 0.3333, 0.1667, 0.2245], ["Si", 0.5, 0.5, 0.2245], ["Si", 0.6667, 0.8333, 0.2245], ["Si", 0.5, 1.0, 0.2245], ["Si", 0.6667, 0.3333, 0.2245], ["Si", 0.8333, 0.6667, 0.2245], ["Si", 0.8333, 0.1667, 0.2245], ["C", 0.1667, 0.6667, 0.2386], ["C", 0.3333, 0.0, 0.2386], ["C", 0.1667, 0.1667, 0.2386], ["C", 0.3333, 0.5, 0.2386], ["C", 0.5, 0.8333, 0.2386], ["C", 0.5, 0.3333, 0.2386], ["C", 0.6667, 0.6667, 0.2386], ["C", 0.8333, 0.0, 0.2386], ["C", 0.6667, 0.1667, 0.2386], ["C", 0.8333, 0.5, 0.2386], ["C", 0.0, 0.8333, 0.2386], ["C", 0.0, 0.3333, 0.2386], ["H", 0.1667, 0.6667, 0.2624], ["H", 0.3333, 0.0, 0.2624], ["H", 0.1667, 0.1667, 0.2624], ["H", 0.3333, 0.5, 0.2624], ["H", 0.5, 0.8333, 0.2624], ["H", 0.5, 0.3333, 0.2624], ["H", 0.6667, 0.6667, 0.2624], ["H", 0.8333, 0.0, 0.2624], ["H", 0.6667, 0.1667, 0.2624], ["H", 0.8333, 0.5, 0.2624], ["H", 0.0, 0.8333, 0.2624], ["H", 0.0, 0.3333, 0.2624], ["Al", 0.4883, 0.0234, 0.8953], ["O", 0.8417, 0.6243, 0.7872], ["O", 0.559, 0.8487, 0.7938], ["O", 0.8968, 0.7194, 0.8565], ["O", 0.6389, 0.7275, 0.8984], ["O", 0.5183, 0.0958, 0.8605], ["Al", 0.9748, 0.2297, 0.7331], ["Al", 0.762, 0.555, 0.8752], ["O", 0.5076, 0.3427, 0.9214], ["Al", 0.9959, 0.7698, 0.7683], ["Al", 0.171, 0.0132, 0.6629], ["O", 0.0216, 0.764, 0.697], ["O", 0.1999, 0.9461, 0.8558], ["Sc", 0.4477, 0.8265, 0.6779], ["O", 0.4544, 0.8551, 0.9143], ["O", 0.9733, 0.8982, 0.7493], ["O", 0.2664, 0.4763, 0.908], ["Al", 0.1967, 0.6626, 0.7771], ["Al", 0.6953, 0.8714, 0.8193], ["O", 0.8368, 0.1846, 0.9633], ["Al", 0.9852, 0.378, 0.8164], ["O", 0.343, 0.1585, 0.6484], ["Al", 0.0404, 0.1552, 0.8931], ["Al", 0.0418, 0.8761, 0.8754], ["Al", 0.464, 0.945, 0.7893], ["Sc", 0.3311, 0.3496, 0.9328], ["O", 0.0691, 0.5597, 0.9113], ["Al", 0.7892, 0.0083, 0.6752], ["O", 0.5535, 0.2314, 0.7005], ["O", 0.749, 0.9879, 0.9141], ["O", 0.0164, 0.0092, 0.6475], ["Al", 0.7013, 0.4101, 0.7151], ["O", 0.7854, 0.5692, 0.9137], ["O", 0.3362, 0.169, 0.9638], ["O", 0.9454, 0.2577, 0.9023], ["Al", 0.2543, 0.5328, 0.7216], ["O", 0.1765, 0.3719, 0.6503], ["Al", 0.4572, 0.0957, 0.7277], ["O", 0.6362, 0.9769, 0.7002], ["O", 0.6313, 0.1638, 0.9177], ["O", 0.1049, 0.195, 0.7505], ["O", 0.6028, 0.4587, 0.8545], ["O", 0.0633, 0.4107, 0.7225], ["O", 0.4907, 0.0142, 0.9661], ["O", 0.7072, 0.3518, 0.7508], ["O", 0.6872, 0.5645, 0.7126], ["O", 0.1687, 0.1581, 0.918], ["Al", 0.1652, 0.5144, 0.9396], ["Al", 0.6543, 0.4914, 0.9429], ["Al", 0.7882, 0.157, 0.9264], ["O", 0.8004, 0.3353, 0.8127], ["Sc", 0.9772, 0.6628, 0.9354], ["O", 0.8122, 0.8672, 0.6961], ["Al", 0.2412, 0.2193, 0.7246], ["O", 0.2914, 0.8095, 0.8017], ["Al", 0.505, 0.1894, 0.9411], ["O", 0.5687, 0.3618, 0.803], ["O", 0.5077, 0.5016, 0.9633], ["O", 0.835, 0.0952, 0.7566], ["O", 0.8138, 0.639, 0.9653], ["O", 0.6272, 0.7851, 0.7429], ["O", 0.0591, 0.51, 0.7904], ["O", 0.8558, 0.449, 0.6935], ["O", 0.1746, 0.861, 0.6473], ["Al", 0.7554, 0.8954, 0.8814], ["O", 0.4771, 0.5272, 0.7852], ["O", 0.0043, 0.5247, 0.6475], ["Al", 0.5317, 0.5109, 0.8219], ["O", 0.3515, 0.0214, 0.9216], ["O", 0.4169, 0.0724, 0.8018], ["O", 0.3135, 0.6832, 0.9609], ["O", 0.6943, 0.9514, 0.8516], ["Al", 0.4982, 0.682, 0.7705], ["O", 0.1809, 0.842, 0.9631], ["Al", 0.1833, 0.78, 0.7126], ["O", 0.0288, 0.9904, 0.9632], ["Al", 0.1686, 0.0088, 0.9376], ["O", 0.3233, 0.6352, 0.7557], ["O", 0.3689, 0.1848, 0.7464], ["O", 0.3414, 0.9462, 0.705], ["Al", 0.3512, 0.8689, 0.9446], ["O", 0.8131, 0.4161, 0.8711], ["O", 0.9226, 0.1601, 0.6976], ["Al", 0.3597, 0.5028, 0.6682], ["O", 0.1278, 0.7408, 0.7506], ["O", 0.0643, 0.8507, 0.9133], ["O", 0.6582, 0.325, 0.6454], ["O", 0.1501, 0.0603, 0.7002], ["O", 0.6525, 0.3373, 0.9646], ["O", 0.0314, 0.2391, 0.8073], ["Al", 0.9226, 0.6077, 0.6716], ["O", 0.0611, 0.8493, 0.8034], ["Al", 0.1963, 0.275, 0.8257], ["Al", 0.4079, 0.2222, 0.7858], ["Sc", 0.6351, 0.2847, 0.844], ["O", 0.4818, 0.4797, 0.6469], ["O", 0.2431, 0.6664, 0.6992], ["O", 0.5279, 0.0108, 0.7526], ["Sc", 0.9754, 0.3537, 0.6767], ["O", 0.1545, 0.2546, 0.864], ["O", 0.3533, 0.6605, 0.6465], ["O", 0.6651, 0.8704, 0.6485], ["Al", 0.2371, 0.9406, 0.819], ["O", 0.475, 0.653, 0.6942], ["O", 0.2485, 0.1747, 0.805], ["O", 0.2943, 0.3926, 0.7067], ["O", 0.8717, 0.9321, 0.8043], ["O", 0.632, 0.8136, 0.9633], ["O", 0.0804, 0.4485, 0.8531], ["Al", 0.5167, 0.1801, 0.6629], ["O", 0.4972, 0.0135, 0.6479], ["O", 0.837, 0.6649, 0.6473], ["O", 0.9477, 0.977, 0.8785], ["O", 0.1815, 0.3759, 0.9622], ["O", 0.8378, 0.1684, 0.6483], ["O", 0.6772, 0.6984, 0.8243], ["Al", 0.6506, 0.7027, 0.7088], ["Al", 0.5981, 0.8179, 0.9258], ["Al", 0.9686, 0.4234, 0.8846], ["O", 0.0192, 0.5183, 0.9642], ["Al", 0.2407, 0.4481, 0.8688], ["O", 0.3459, 0.4586, 0.8368], ["Al", 0.6666, 0.9699, 0.7388], ["Al", 0.9772, 0.8992, 0.7106], ["Al", 0.8697, 0.7581, 0.8176], ["Al", 0.9743, 0.0808, 0.7799], ["Al", 0.7492, 0.4283, 0.7854]]}, "structure_after_r2scan": {"lattice_angstrom": [[9.228, 5.328, 0.0], [-9.228, 5.328, 0.0], [0.0, 0.0, 44.856]], "sites_fractional": [["Si", 0.9978, 0.5016, 0.6116], ["Si", 0.1662, 0.8376, 0.6108], ["Si", 0.9982, 0.0004, 0.6103], ["Si", 0.1688, 0.3422, 0.6125], ["Si", 0.3353, 0.6701, 0.6094], ["Si", 0.3365, 0.1695, 0.6097], ["Si", 0.4958, 0.4988, 0.6114], ["Si", 0.6693, 0.838, 0.6111], ["Si", 0.5012, 0.002, 0.6097], ["Si", 0.6673, 0.335, 0.61], ["Si", 0.8322, 0.6641, 0.6119], ["Si", 0.836, 0.1675, 0.612], ["C", 0.1663, 0.6694, 0.5979], ["C", 0.3348, 0.0024, 0.5962], ["C", 0.1682, 0.1709, 0.5986], ["C", 0.3325, 0.5024, 0.596], ["C", 0.5021, 0.8366, 0.5966], ["C", 0.5005, 0.3351, 0.5965], ["C", 0.6659, 0.6678, 0.5984], ["C", 0.8348, 0.0022, 0.5966], ["C", 0.6693, 0.1679, 0.5971], ["C", 0.833, 0.5002, 0.5964], ["C", 0.9979, 0.8337, 0.5969], ["C", 0.0005, 0.3356, 0.5978], ["Si", 0.1661, 0.6669, 0.5552], ["Si", 0.3336, 0.0003, 0.5545], ["Si", 0.1671, 0.1679, 0.5553], ["Si", 0.3327, 0.5, 0.5546], ["Si", 0.5006, 0.834, 0.5546], ["Si", 0.4999, 0.3336, 0.5546], ["Si", 0.6665, 0.6669, 0.5556], ["Si", 0.8335, 0.0002, 0.5548], ["Si", 0.6676, 0.1669, 0.5549], ["Si", 0.8332, 0.4998, 0.5548], ["Si", 0.999, 0.8329, 0.555], ["Si", 0.0001, 0.3337, 0.5554], ["C", 0.1667, 0.5, 0.5409], ["C", 0.3333, 0.8333, 0.5409], ["C", 0.1667, 1.0, 0.5409], ["C", 0.3333, 0.3333, 0.5409], ["C", 0.5, 0.6667, 0.5409], ["C", 0.5, 0.1667, 0.5409], ["C", 0.6667, 0.5, 0.5409], ["C", 0.8333, 0.8333, 0.5409], ["C", 0.6667, 1.0, 0.5409], ["C", 0.8333, 0.3333, 0.5409], ["C", 0.0, 0.6667, 0.5409], ["C", 0.0, 0.1667, 0.5409], ["Si", 0.1667, 0.5, 0.4987], ["Si", 0.3333, 0.8333, 0.4987], ["Si", 0.1667, 1.0, 0.4987], ["Si", 0.3333, 0.3333, 0.4987], ["Si", 0.5, 0.6667, 0.4987], ["Si", 0.5, 0.1667, 0.4987], ["Si", 0.6667, 0.5, 0.4987], ["Si", 0.8333, 0.8333, 0.4987], ["Si", 0.6667, 1.0, 0.4987], ["Si", 0.8333, 0.3333, 0.4987], ["Si", 0.0, 0.6667, 0.4987], ["Si", 0.0, 0.1667, 0.4987], ["C", 0.1667, 0.6667, 0.4846], ["C", 0.3333, 0.0, 0.4846], ["C", 0.1667, 0.1667, 0.4846], ["C", 0.3333, 0.5, 0.4846], ["C", 0.5, 0.8333, 0.4846], ["C", 0.5, 0.3333, 0.4846], ["C", 0.6667, 0.6667, 0.4846], ["C", 0.8333, 0.0, 0.4846], ["C", 0.6667, 0.1667, 0.4846], ["C", 0.8333, 0.5, 0.4846], ["C", 0.0, 0.8333, 0.4846], ["C", 0.0, 0.3333, 0.4846], ["Si", 0.1667, 0.6667, 0.4425], ["Si", 0.3333, 0.0, 0.4425], ["Si", 0.1667, 0.1667, 0.4425], ["Si", 0.3333, 0.5, 0.4425], ["Si", 0.5, 0.8333, 0.4425], ["Si", 0.5, 0.3333, 0.4425], ["Si", 0.6667, 0.6667, 0.4425], ["Si", 0.8333, 0.0, 0.4425], ["Si", 0.6667, 0.1667, 0.4425], ["Si", 0.8333, 0.5, 0.4425], ["Si", 0.0, 0.8333, 0.4425], ["Si", 0.0, 0.3333, 0.4425], ["C", 1.0, 0.5, 0.4286], ["C", 0.1667, 0.8333, 0.4286], ["C", 0.0, 0.0, 0.4286], ["C", 0.1667, 0.3333, 0.4286], ["C", 0.3333, 0.6667, 0.4286], ["C", 0.3333, 0.1667, 0.4286], ["C", 0.5, 0.5, 0.4286], ["C", 0.6667, 0.8333, 0.4286], ["C", 0.5, 1.0, 0.4286], ["C", 0.6667, 0.3333, 0.4286], ["C", 0.8333, 0.6667, 0.4286], ["C", 0.8333, 0.1667, 0.4286], ["Si", 1.0, 0.5, 0.3864], ["Si", 0.1667, 0.8333, 0.3864], ["Si", 0.0, 0.0, 0.3864], ["Si", 0.1667, 0.3333, 0.3864], ["Si", 0.3333, 0.6667, 0.3864], ["Si", 0.3333, 0.1667, 0.3864], ["Si", 0.5, 0.5, 0.3864], ["Si", 0.6667, 0.8333, 0.3864], ["Si", 0.5, 1.0, 0.3864], ["Si", 0.6667, 0.3333, 0.3864], ["Si", 0.8333, 0.6667, 0.3864], ["Si", 0.8333, 0.1667, 0.3864], ["C", 0.1667, 0.6667, 0.3723], ["C", 0.3333, 0.0, 0.3723], ["C", 0.1667, 0.1667, 0.3723], ["C", 0.3333, 0.5, 0.3723], ["C", 0.5, 0.8333, 0.3723], ["C", 0.5, 0.3333, 0.3723], ["C", 0.6667, 0.6667, 0.3723], ["C", 0.8333, 0.0, 0.3723], ["C", 0.6667, 0.1667, 0.3723], ["C", 0.8333, 0.5, 0.3723], ["C", 0.0, 0.8333, 0.3723], ["C", 0.0, 0.3333, 0.3723], ["H", 0.1667, 0.6667, 0.3485], ["H", 0.3333, 0.0, 0.3485], ["H", 0.1667, 0.1667, 0.3485], ["H", 0.3333, 0.5, 0.3485], ["H", 0.5, 0.8333, 0.3485], ["H", 0.5, 0.3333, 0.3485], ["H", 0.6667, 0.6667, 0.3485], ["H", 0.8333, 0.0, 0.3485], ["H", 0.6667, 0.1667, 0.3485], ["H", 0.8333, 0.5, 0.3485], ["H", 0.0, 0.8333, 0.3485], ["H", 0.0, 0.3333, 0.3485], ["Si", 0.0009, 0.4977, 0.0008], ["Si", 0.1668, 0.8311, 0.0014], ["Si", 0.0021, 0.9939, 0.9979], ["Si", 0.1664, 0.3354, 0.9992], ["Si", 0.3303, 0.6663, 0.9996], ["Si", 0.3324, 0.1645, 0.001], ["Si", 0.501, 0.4989, 0.9997], ["Si", 0.6617, 0.8285, 0.9988], ["Si", 0.4998, 0.0007, 0.0025], ["Si", 0.6653, 0.33, 0.0013], ["Si", 0.8289, 0.6597, 0.0006], ["Si", 0.8333, 0.1642, 0.9985], ["C", 0.1664, 0.6653, 0.0147], ["C", 0.3311, 0.9987, 0.0153], ["C", 0.1656, 0.1669, 0.0128], ["C", 0.3343, 0.5011, 0.0129], ["C", 0.4972, 0.8313, 0.0139], ["C", 0.4988, 0.3318, 0.0145], ["C", 0.6654, 0.6649, 0.014], ["C", 0.8333, 0.9961, 0.0118], ["C", 0.6681, 0.1654, 0.0144], ["C", 0.8331, 0.4959, 0.0144], ["C", 0.9979, 0.8274, 0.0138], ["C", 0.9994, 0.3306, 0.0137], ["Si", 0.1668, 0.6666, 0.0564], ["Si", 0.3325, 0.9997, 0.0568], ["Si", 0.1661, 0.1669, 0.0555], ["Si", 0.3338, 0.5006, 0.0557], ["Si", 0.4991, 0.8324, 0.0561], ["Si", 0.4995, 0.3331, 0.0563], ["Si", 0.6665, 0.6665, 0.0559], ["Si", 0.8335, 0.9991, 0.0549], ["Si", 0.6674, 0.1667, 0.0563], ["Si", 0.8334, 0.4991, 0.0563], ["Si", 0.9993, 0.832, 0.0559], ["Si", 0.9997, 0.3324, 0.0558], ["C", 0.1667, 0.5, 0.07], ["C", 0.3333, 0.8333, 0.07], ["C", 0.1667, 1.0, 0.07], ["C", 0.3333, 0.3333, 0.07], ["C", 0.5, 0.6667, 0.07], ["C", 0.5, 0.1667, 0.07], ["C", 0.6667, 0.5, 0.07], ["C", 0.8333, 0.8333, 0.07], ["C", 0.6667, 1.0, 0.07], ["C", 0.8333, 0.3333, 0.07], ["C", 0.0, 0.6667, 0.07], ["C", 0.0, 0.1667, 0.07], ["Si", 0.1667, 0.5, 0.1123], ["Si", 0.3333, 0.8333, 0.1123], ["Si", 0.1667, 1.0, 0.1123], ["Si", 0.3333, 0.3333, 0.1123], ["Si", 0.5, 0.6667, 0.1123], ["Si", 0.5, 0.1667, 0.1123], ["Si", 0.6667, 0.5, 0.1123], ["Si", 0.8333, 0.8333, 0.1123], ["Si", 0.6667, 1.0, 0.1123], ["Si", 0.8333, 0.3333, 0.1123], ["Si", 0.0, 0.6667, 0.1123], ["Si", 0.0, 0.1667, 0.1123], ["C", 0.1667, 0.6667, 0.1263], ["C", 0.3333, 0.0, 0.1263], ["C", 0.1667, 0.1667, 0.1263], ["C", 0.3333, 0.5, 0.1263], ["C", 0.5, 0.8333, 0.1263], ["C", 0.5, 0.3333, 0.1263], ["C", 0.6667, 0.6667, 0.1263], ["C", 0.8333, 0.0, 0.1263], ["C", 0.6667, 0.1667, 0.1263], ["C", 0.8333, 0.5, 0.1263], ["C", 0.0, 0.8333, 0.1263], ["C", 0.0, 0.3333, 0.1263], ["Si", 0.1667, 0.6667, 0.1684], ["Si", 0.3333, 0.0, 0.1684], ["Si", 0.1667, 0.1667, 0.1684], ["Si", 0.3333, 0.5, 0.1684], ["Si", 0.5, 0.8333, 0.1684], ["Si", 0.5, 0.3333, 0.1684], ["Si", 0.6667, 0.6667, 0.1684], ["Si", 0.8333, 0.0, 0.1684], ["Si", 0.6667, 0.1667, 0.1684], ["Si", 0.8333, 0.5, 0.1684], ["Si", 0.0, 0.8333, 0.1684], ["Si", 0.0, 0.3333, 0.1684], ["C", 1.0, 0.5, 0.1823], ["C", 0.1667, 0.8333, 0.1823], ["C", 0.0, 0.0, 0.1823], ["C", 0.1667, 0.3333, 0.1823], ["C", 0.3333, 0.6667, 0.1823], ["C", 0.3333, 0.1667, 0.1823], ["C", 0.5, 0.5, 0.1823], ["C", 0.6667, 0.8333, 0.1823], ["C", 0.5, 1.0, 0.1823], ["C", 0.6667, 0.3333, 0.1823], ["C", 0.8333, 0.6667, 0.1823], ["C", 0.8333, 0.1667, 0.1823], ["Si", 1.0, 0.5, 0.2245], ["Si", 0.1667, 0.8333, 0.2245], ["Si", 0.0, 0.0, 0.2245], ["Si", 0.1667, 0.3333, 0.2245], ["Si", 0.3333, 0.6667, 0.2245], ["Si", 0.3333, 0.1667, 0.2245], ["Si", 0.5, 0.5, 0.2245], ["Si", 0.6667, 0.8333, 0.2245], ["Si", 0.5, 1.0, 0.2245], ["Si", 0.6667, 0.3333, 0.2245], ["Si", 0.8333, 0.6667, 0.2245], ["Si", 0.8333, 0.1667, 0.2245], ["C", 0.1667, 0.6667, 0.2386], ["C", 0.3333, 0.0, 0.2386], ["C", 0.1667, 0.1667, 0.2386], ["C", 0.3333, 0.5, 0.2386], ["C", 0.5, 0.8333, 0.2386], ["C", 0.5, 0.3333, 0.2386], ["C", 0.6667, 0.6667, 0.2386], ["C", 0.8333, 0.0, 0.2386], ["C", 0.6667, 0.1667, 0.2386], ["C", 0.8333, 0.5, 0.2386], ["C", 0.0, 0.8333, 0.2386], ["C", 0.0, 0.3333, 0.2386], ["H", 0.1667, 0.6667, 0.2624], ["H", 0.3333, 0.0, 0.2624], ["H", 0.1667, 0.1667, 0.2624], ["H", 0.3333, 0.5, 0.2624], ["H", 0.5, 0.8333, 0.2624], ["H", 0.5, 0.3333, 0.2624], ["H", 0.6667, 0.6667, 0.2624], ["H", 0.8333, 0.0, 0.2624], ["H", 0.6667, 0.1667, 0.2624], ["H", 0.8333, 0.5, 0.2624], ["H", 0.0, 0.8333, 0.2624], ["H", 0.0, 0.3333, 0.2624], ["Al", 0.4844, 0.0004, 0.8961], ["O", 0.8429, 0.5687, 0.788], ["O", 0.5683, 0.8002, 0.7911], ["O", 0.8986, 0.6835, 0.8566], ["O", 0.6362, 0.7018, 0.9007], ["O", 0.5181, 0.056, 0.8603], ["Al", 0.9717, 0.1692, 0.7338], ["Al", 0.7652, 0.5178, 0.8748], ["O", 0.5053, 0.326, 0.9213], ["Al", 0.9998, 0.7025, 0.7672], ["Al", 0.1638, 0.0091, 0.6618], ["O", 0.0231, 0.6986, 0.6956], ["O", 0.1963, 0.8942, 0.8555], ["Sc", 0.4985, 0.8376, 0.675], ["O", 0.4513, 0.8353, 0.9153], ["O", 0.963, 0.8141, 0.7468], ["O", 0.2666, 0.4533, 0.9075], ["Al", 0.2037, 0.6096, 0.7768], ["Al", 0.6987, 0.8199, 0.8182], ["O", 0.8341, 0.1708, 0.9627], ["Al", 0.9853, 0.3381, 0.8175], ["O", 0.339, 0.1537, 0.6484], ["Al", 0.0394, 0.1254, 0.893], ["Al", 0.0408, 0.8433, 0.8752], ["Al", 0.467, 0.8922, 0.789], ["Sc", 0.3278, 0.3282, 0.9336], ["O", 0.0696, 0.5371, 0.9113], ["Al", 0.8279, 0.9887, 0.6731], ["O", 0.5362, 0.1798, 0.7008], ["O", 0.7434, 0.9666, 0.9123], ["O", 0.0036, 0.0047, 0.6477], ["Al", 0.6909, 0.3582, 0.7148], ["O", 0.7851, 0.5398, 0.9133], ["O", 0.3361, 0.1569, 0.9638], ["O", 0.9472, 0.2301, 0.9021], ["Al", 0.2336, 0.4498, 0.7266], ["O", 0.1757, 0.371, 0.6495], ["Al", 0.4466, 0.0292, 0.7266], ["O", 0.6707, 0.9594, 0.701], ["O", 0.6299, 0.1455, 0.9175], ["O", 0.0929, 0.1232, 0.7525], ["O", 0.6063, 0.4186, 0.8544], ["O", 0.0467, 0.3525, 0.7317], ["O", 0.4891, 0.0049, 0.9662], ["O", 0.6932, 0.3087, 0.7508], ["O", 0.7046, 0.5261, 0.7032], ["O", 0.1692, 0.1353, 0.9181], ["Al", 0.1676, 0.5002, 0.94], ["Al", 0.6514, 0.478, 0.9423], ["Al", 0.7867, 0.1356, 0.9258], ["O", 0.7987, 0.2843, 0.8128], ["Sc", 0.9737, 0.64, 0.9355], ["O", 0.8295, 0.8307, 0.6936], ["Al", 0.237, 0.1568, 0.7284], ["O", 0.2995, 0.7511, 0.8025], ["Al", 0.5055, 0.1744, 0.9413], ["O", 0.5653, 0.3057, 0.8041], ["O", 0.5061, 0.4902, 0.9628], ["O", 0.8322, 0.043, 0.7581], ["O", 0.8121, 0.6295, 0.9644], ["O", 0.6334, 0.7335, 0.7402], ["O", 0.0602, 0.4716, 0.7923], ["O", 0.8447, 0.3916, 0.6943], ["O", 0.169, 0.8623, 0.6466], ["Al", 0.7529, 0.8634, 0.8815], ["O", 0.4843, 0.4779, 0.7841], ["O", 0.9854, 0.4972, 0.6481], ["Al", 0.5338, 0.4642, 0.8213], ["O", 0.3505, 0.0051, 0.9216], ["O", 0.4086, 0.0107, 0.8019], ["O", 0.3118, 0.6715, 0.9613], ["O", 0.6908, 0.9015, 0.8496], ["Al", 0.5064, 0.6305, 0.7682], ["O", 0.1816, 0.8346, 0.9635], ["Al", 0.1809, 0.6973, 0.7089], ["O", 0.0266, 0.9791, 0.9631], ["Al", 0.1651, 0.987, 0.9384], ["O", 0.3279, 0.5818, 0.7553], ["O", 0.3599, 0.1119, 0.7479], ["O", 0.3485, 0.8661, 0.7048], ["Al", 0.3505, 0.8554, 0.9453], ["O", 0.8199, 0.3837, 0.871], ["O", 0.9537, 0.135, 0.6961], ["Al", 0.3475, 0.5235, 0.666], ["O", 0.1351, 0.6784, 0.7485], ["O", 0.0638, 0.8277, 0.9136], ["O", 0.6514, 0.3221, 0.6463], ["O", 0.1515, 0.0092, 0.7009], ["O", 0.6513, 0.3265, 0.9645], ["O", 0.0329, 0.2004, 0.8089], ["Al", 0.8776, 0.5515, 0.6733], ["O", 0.0668, 0.791, 0.8019], ["Al", 0.203, 0.2395, 0.8261], ["Al", 0.4048, 0.1629, 0.787], ["Sc", 0.6395, 0.2452, 0.8449], ["O", 0.4653, 0.4791, 0.6465], ["O", 0.2134, 0.5519, 0.6962], ["O", 0.5285, 0.9586, 0.7522], ["Sc", 0.9885, 0.3346, 0.6786], ["O", 0.1574, 0.2226, 0.8643], ["O", 0.3525, 0.6749, 0.6459], ["O", 0.6777, 0.865, 0.6475], ["Al", 0.237, 0.872, 0.8197], ["O", 0.4948, 0.6482, 0.6902], ["O", 0.2521, 0.1403, 0.8049], ["O", 0.2959, 0.3332, 0.7157], ["O", 0.8806, 0.8867, 0.8051], ["O", 0.6327, 0.8084, 0.9636], ["O", 0.0858, 0.417, 0.8533], ["Al", 0.5104, 0.1694, 0.6622], ["O", 0.5002, 0.0089, 0.6472], ["O", 0.8326, 0.6466, 0.6475], ["O", 0.9465, 0.9457, 0.8787], ["O", 0.1805, 0.3627, 0.9623], ["O", 0.8486, 0.1595, 0.6486], ["O", 0.6826, 0.6494, 0.8225], ["Al", 0.6608, 0.6676, 0.7038], ["Al", 0.5954, 0.7994, 0.9263], ["Al", 0.9775, 0.3978, 0.8849], ["O", 0.0203, 0.5081, 0.9644], ["Al", 0.246, 0.4165, 0.8685], ["O", 0.3518, 0.4227, 0.8367], ["Al", 0.6695, 0.9187, 0.7392], ["Al", 0.9836, 0.835, 0.7095], ["Al", 0.8768, 0.7112, 0.8165], ["Al", 0.9735, 0.0446, 0.7836], ["Al", 0.744, 0.3754, 0.7859]]}, "definitions": "The barrier for holes is the channel's valence edge less the insulator's, and that for electrons is the insulator's conduction edge less the channel's. By our own rule, the glass's valence edge passes over one filled level for every 20 anions, which in oxides usually puts it 0.2 to 0.7 eV under the highest, and with nitrogen can put it further. Its conduction edge passes over up to as many empty levels that are spread over fewer than ten atoms.", "run_times": ["r²SCAN and HSE06 on the channel's crystal (8 atoms): 8 s on 16 vCPUs (Intel Xeon).", "melt, quench and vibrations of the glass with PET-MAD, 6 runs (125 atoms): 1,288 to 2,532 s each on 4 vCPUs (AMD EPYC, Intel Xeon).", "r²SCAN relaxation of the glass in the DFT code, 6 runs (125 atoms): 91 to 264 s each on 16 vCPUs (AMD EPYC).", "levels of the glass in the DFT code, once with HSE06 and twice with dielectric-dependent PBE0, 6 runs (125 atoms): 146 to 462 s each on 16 vCPUs (AMD EPYC, Intel Xeon).", "melt and quench of the insulator on the channel with PET-MAD, 10 runs (295 atoms): 708 to 4,097 s each on 16 vCPUs (AMD EPYC, Intel Xeon).", "r²SCAN relaxation of the stack in the DFT code, 10 runs (391 atoms): 145 to 469 s each on 16 vCPUs (AMD EPYC, Intel Xeon)."]}